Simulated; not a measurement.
{"formula": "NiSb3", "space_group": "Im-3", "property": "electron–phonon coupling and superconductivity", "method": {"name": "Harmonic phonons and their coupling to the electrons by linear response in PBEsol, with spin–orbit coupling, and then the isotropic Eliashberg equations, with an assumed μ* of 0.13, the conventional value (arXiv:cond-mat/9604124), which we take at the phonons' root mean square energy", "program": "dft", "known_error": "In our tests on 11 heavy superconductors it gave 0.4 to 3.4 times the measured transition temperatures, and typically 0.8 times."}, "notes": ["The mesh of phonons stands for a supercell 16 Å wide. The electrons' smearing of 0.4 eV, with which the phonons were calculated, can hide a weak charge-density wave. For the sums over the Fermi surface, the phonons and their coupling were interpolated onto a much denser mesh.", "Spin fluctuations are left out, and if they are strong here they would lower the transition, or remove it.", "In our test, V and two compounds of Ni got three to five times their measured transitions, and other crystals that are rich in V, Cr or Ni may too.", "Our own script gets the gap at 0 K, which is Δ and not 2Δ, from the isotropic transition by Mitrović's fit, the coherence length from that gap, and the penetration depth from λ and the plasma energy, as means over directions for a crystal without defects.", "It's in PBEsol since we don't run r²SCAN's linear response with spin–orbit coupling."], "caution": "Some of these results are doubtful; see the notes after them.", "structure": {"cell": {"a": 9.187}, "sites": [["Ni", "8c", 0.25, 0.25, 0.25], ["Sb", "24g", 0, 0.1585, 0.3373]], "relaxed_in": "r²SCAN", "starting_structure": "a calculated one from the Materials Project"}, "values": {"electron_phonon_coupling_lambda": 0.44, "lambda_by_the_element_that_moves": {"Ni": 0.06, "Sb": 0.38}, "three_lowest_branches_share_of_lambda_percent": 13, "most_strongly_coupled_share_of_the_zone_that_gives_half_of_lambda_percent": 49, "superconducting_temperature_K": 0.42, "superconducting_temperature_at_other_mu_star_K": {"0.10": 0.84, "0.16": 0.17}, "superconducting_temperature_anisotropic_K": 0.48, "superconducting_temperature_by_mcmillans_formula_K": 0.49, "superconducting_temperature_by_allen_and_dynes_formula_K": 0.5, "superconducting_gap_meV": 0.063, "london_penetration_depth_nm": 65, "coherence_length_nm": 1000, "sommerfeld_coefficient_with_phonon_enhancement_mJ_per_K2_per_mol_of_formula_units": 8.5, "states_of_both_spins_at_fermi_level_per_eV_per_atom": 0.62, "plasma_energy_eV": 3.6, "root_mean_square_fermi_speed_1e6_m_per_s": 0.44, "coupling_weighted_logarithmic_mean_phonon_energy_meV": 12, "coupling_weighted_root_mean_square_phonon_energy_meV": 14, "lambda_times_mean_square_phonon_energy_meV2": 91, "phonon_energy_below_which_half_of_lambda_lies_meV": 12, "highest_phonon_energy_meV": 29}, "ground_state": {"method": "r²SCAN", "program": "dft", "energy_above_hull_meV_per_atom": 15, "magnetic_order": "none"}, "notes_on_the_results": {"notes": ["The values aren't for the structure given, but for the one to which it relaxes again in PBEsol without spin–orbit coupling, where its volume is 2.5% smaller.", "The anisotropic transition temperature is from equations that let the gap vary over the Fermi surface, and follow the density of states away from the Fermi level. At a quarter of that temperature, the middle 90% of the states at the Fermi level have gaps of 0.049 to 0.086 meV, a spread of 52% of their mean. With a transition under 1 K, that spread is unsure, and isn't among the values.", "With an eighth of the points on the mesh for the Fermi surface, λ comes out within 1%, and the transition within 0.1 K. The full mesh's density of states is within 3% of the converged one. The phonons' own mesh wasn't refined."]}, "run_times": {"this_property": ["PBEsol single point, 2 runs (16 atoms): 6 s (3×3×3 k-mesh) and 13 s (256 k-points) on 4 vCPUs (Intel Xeon).", "PBEsol relaxation (16 atoms, 5×5×5 k-mesh, 4 steps): 20 s on 4 vCPUs (Intel Xeon Platinum 8488C).", "PBEsol+SOC DFPT electron–phonon coupling with its ground state, Boltzmann resistivity and Eliashberg equations (16 atoms, 4×4×4 k-mesh, 2×2×2 q-mesh, 12×12×12 fine k- and q-mesh): 42 min on 60 vCPUs (Intel Xeon).", "Together these used 42 vCPU-hours."]}}